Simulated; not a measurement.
{"formula": "BiScV2O8", "space_group": "P-3m1", "property": "surface energy and band edges", "of": {"face": "(1 1 -2 1)", "terminations": ["O (out of VO2), with O at 0.48 Å, Bi at 0.59 Å, VO (out of VO2) at 1.12 Å and O at 1.33 Å beneath it as cut", "O (out of VO2), with O at 0.48 Å, VO (out of VO2) at 1.12 Å and O at 1.33 Å beneath it as cut"]}, "method": {"name": "r²SCAN on a slab", "program": "dft"}, "notes": ["The cut isn't flat, but goes round some atoms.", "The cut breaks 7.3 Bi–O (2.42 Å) and 5.8 Sc–O (2.10 Å) bonds per nm², for the two new faces together.", "The slab's two sides differ, so its energy and stress are their means, and any pair of numbers is in the order of the terminations.", "The slab is bare and stoichiometric. A learned potential (PET-OMat) chose its cut.", "The values leave out spin–orbit coupling.", "The remaining notes are on the crystal's structure and ground state.", "With spin–orbit coupling a gap in r²SCAN is usually too narrow, so it needn't be nearer the real one than the gap without."], "caution": "Some of these results are doubtful; see the notes after them.", "values": {"mean_surface_energy_J_per_m2": null, "ionisation_energy_eV": null, "electron_affinity_eV": null}, "structure": {"cell": {"a": 5.624, "c": 6.443}, "sites": [["Bi", "1a", 0, 0, 0], ["Sc", "1b", 0, 0, 0.5], ["V", "2d", "1/3", "2/3", 0.2072], ["O", "2d", "1/3", "2/3", 0.9558], ["O", "6i", 0.1615, 0.8385, 0.2845]], "relaxed_in": "r²SCAN", "starting_structure": "a calculated one from the Alexandria database", "slab": {"atoms": 72, "thickness_A": 15.5, "surface_cell": {"a": 8.55, "b": 8.55, "gamma": 69.4}}}, "ground_state": {"method": "r²SCAN", "program": "dft", "energy_above_hull_meV_per_atom": 84, "magnetic_order": "none"}, "notes_on_the_results": {"notes": ["As cut, the slab has an electric field inside, from a polar cut or from charge that passes between its sides, and it wasn't relaxed. Another termination of this face needn't have one. Such a field tilts a slab's levels, and makes its energy depend on its thickness. So its figures are unreliable, and none is given as a value.", "The remaining notes are on the crystal's structure and ground state.", "Without spin–orbit coupling, a wide gap in r²SCAN of an oxide of Bi is typically within about 10% of the measured edge of absorption."], "on_the_method": {"known_error": "None applies, since it gives no value."}}, "run_times": {"this_property": ["The learned potential PET-OMat, first guess at the structure, which DFT may not use (12 atoms): 14 s on 4 vCPUs (AMD EPYC).", "The learned potential PET-OMat, screening and relaxations of candidate slabs, 5 runs (at most 128 atoms): from 3.0 min (1 face) to 18 min (12 faces) on 16 vCPUs, summing to 35 min.", "r²SCAN relaxation in a fixed cell, 6 runs (cell with vacuum): from 29 s (48 atoms, 6 k-points, 8 steps) to 3.6 min (96 atoms, 4 k-points, 12 steps) on 16 vCPUs, summing to 8.0 min.", "r²SCAN single point, 12 runs: from 27 s (72 atoms, 12 k-points, cell with vacuum) to 22 min (108 atoms, 40 k-points, cell with vacuum) on 16 vCPUs (Intel Xeon), summing to 47 min.", "r²SCAN single point, 6 runs: from 11 s (12 atoms, 108 k-points) to 47 s (48 atoms, 4 k-points, cell with vacuum) on 4 vCPUs (Intel Xeon), summing to 2.5 min.", "r²SCAN single point with band energies, 3 runs (bands at 17 k-points, cell with vacuum): from 84 s (72 atoms, 12 k-points) to 3.6 min (144 atoms, 6 k-points) on 16 vCPUs (Intel Xeon), summing to 7.0 min.", "r²SCAN single point with band energies, 2 runs (12 atoms, bands at 1 k-point): 8 s (36 k-points) and 9 s (4×4×4 k-mesh) on 4 vCPUs (Intel Xeon).", "HSE06 single point with band energies (12 atoms, 36 k-points, bands at 3 k-points): 19 s on 16 vCPUs (Intel Xeon).", "HSE06 single point (48 atoms, 4 k-points, cell with vacuum): 1.9 min on 16 vCPUs (Intel Xeon).", "Together these used 27 vCPU-hours.", "These runs were for 5 cuts of its faces together."]}}